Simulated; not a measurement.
{"formula": "C14H9MnO7", "space_group": "P-1", "property": "relaxed structure and formation energy", "method": {"name": "r²SCAN+rVV10", "program": "dft", "known_error": "On molecular and organic crystals with hydrogen in our tests, none with a Hubbard U, it put 14 formation energies 0.1 eV per atom below their measured enthalpies, and made volumes 5% too small, on average. Its competing phases and elements may have used any of our builds. Put on one zero, their energies agreed within 0.13 meV per atom in nine of ten, but about one magnetic run in fifty ended in another state."}, "notes": ["The hull is built from a list of measured and predicted phases of these elements, in the same method. Most of those were relaxed by a learned potential and then loosely by DFT, which in a few left the potential's cell as it was.", "In our tests the cohesive energies of 22 transition metals missed by 0.4 eV per atom on average, and a compound carries its elements' errors in proportion.", "The formation energy leaves out zero-point energy, which matters with so much hydrogen.", "The cohesive energy is relative to free atoms, and not to free molecules.", "An organic compound can lie far above the hull and still keep, since its bonds change only over high barriers.", "The groups are judged by their atoms' distances, and leave out bonds to metals.", "A label such as H1 counts that element's sites, in the structure's order.", "The formation energy is relative to antiferromagnetic δ-Mn (lower in r²SCAN+rVV10 than its usual form), H₂ molecules, graphite and O₂ molecules.", "Our list of phases has no other structure of this formula, so none was compared.", "In a crystal of molecules, the gap in r²SCAN+rVV10 was typically 35 to 45% narrower than by G₀W₀ in our tests."], "structure": {"cell": {"a": 8.983, "b": 9.538, "c": 9.725, "alpha": 68.73, "beta": 65.16, "gamma": 69.6}, "sites": [["Mn", "2i", 0.1546, 0.3089, 0.2476], ["H", "2i", 0.1216, 0.8921, 0.107], ["H", "2i", 0.1684, 0.692, 0.2099], ["H", "2i", 0.1875, 0.1217, 0.7284], ["H", "2i", 0.3155, 0.771, 0.0288], ["H", "2i", 0.2984, 0.878, 0.6414], ["H", "2i", 0.3572, 0.1932, 0.8263], ["H", "2i", 0.4109, 0.5038, 0.4248], ["H", "2i", 0.389, 0.6189, 0.6518], ["H", "2i", 0.4753, 0.3119, 0.5345], ["C", "2i", 0.0292, 0.5304, 0.7334], ["C", "2i", 0.0708, 0.2292, 0.1634], ["C", "2i", 0.0817, 0.1778, 0.4414], ["C", "2i", 0.2192, 0.7934, 0.1385], ["C", "2i", 0.2829, 0.3973, 0.052], ["C", "2i", 0.2956, 0.8317, 0.2264], ["C", "2i", 0.3084, 0.0468, 0.7336], ["C", "2i", 0.3749, 0.1458, 0.2469], ["C", "2i", 0.3696, 0.9106, 0.6866], ["C", "2i", 0.3987, 0.3265, 0.3516], ["C", "2i", 0.4037, 0.0876, 0.7882], ["C", "2i", 0.4405, 0.0071, 0.2047], ["C", "2i", 0.4746, 0.1839, 0.3026], ["C", "2i", 0.4782, 0.3861, 0.4179], ["O", "2i", 0.0125, 0.1847, 0.1065], ["O", "2i", 0.0527, 0.0877, 0.5589], ["O", "2i", 0.1452, 0.4282, 0.7249], ["O", "2i", 0.2568, 0.4, 0.3397], ["O", "2i", 0.3075, 0.7598, 0.3534], ["O", "2i", 0.3727, 0.4431, 0.9301], ["O", "2i", 0.3522, 0.9637, 0.1438]], "relaxed_in": "r²SCAN+rVV10", "before_relaxation": {"source": "a measured one from the Crystallography Open Database", "space_group": "P-1", "cell": {"a": 9.306, "b": 9.635, "c": 9.954, "alpha": 68.59, "beta": 67.66, "gamma": 68.42}, "sites": [["Mn", "2i", 0.1562, 0.3095, 0.2469], ["H", "2i", 0.143, 0.88, 0.113], ["H", "2i", 0.185, 0.712, 0.196], ["H", "2i", 0.212, 0.112, 0.724], ["H", "2i", 0.304, 0.785, 0.049], ["H", "2i", 0.321, 0.883, 0.647], ["H", "2i", 0.371, 0.178, 0.818], ["H", "2i", 0.406, 0.481, 0.435], ["H", "2i", 0.426, 0.601, 0.647], ["H", "2i", 0.489, 0.321, 0.506], ["C", "2i", 0.0262, 0.5284, 0.7359], ["C", "2i", 0.0719, 0.229, 0.1657], ["C", "2i", 0.0862, 0.1809, 0.4369], ["C", "2i", 0.2255, 0.7989, 0.1395], ["C", "2i", 0.2643, 0.4043, 0.0558], ["C", "2i", 0.2974, 0.8401, 0.2259], ["C", "2i", 0.3168, 0.0424, 0.7318], ["C", "2i", 0.3722, 0.147, 0.2474], ["C", "2i", 0.3783, 0.9085, 0.6856], ["C", "2i", 0.3934, 0.3266, 0.351], ["C", "2i", 0.4081, 0.0837, 0.7864], ["C", "2i", 0.44, 0.0098, 0.2052], ["C", "2i", 0.4688, 0.1843, 0.3033], ["C", "2i", 0.4716, 0.387, 0.4155], ["O", "2i", 0.0142, 0.1829, 0.1129], ["O", "2i", 0.0541, 0.0952, 0.5506], ["O", "2i", 0.1391, 0.4292, 0.7273], ["O", "2i", 0.256, 0.3992, 0.3376], ["O", "2i", 0.3044, 0.7754, 0.352], ["O", "2i", 0.3357, 0.4562, 0.9383], ["O", "2i", 0.3553, 0.9658, 0.1425]]}}, "values": {"formation_energy_eV_per_atom": -0.408, "energy_above_hull_meV_per_atom": 307, "cohesive_energy_eV_per_atom": 5.32, "band_gap_eV": 2.83, "gap_is_direct": false, "least_direct_gap_eV": 2.85, "density_g_per_cm3": 1.67, "volume_Å3_per_atom": 11.06, "magnetic_order": "none", "covalent_groups_of_non_metals_per_formula_unit": {"C10H9O3": 1, "CO": 4}, "dimensions_of_bonding": 0, "is_polar": false, "nearest_neighbours_Å": {"H–C": 1.08, "C–O": 1.14, "C–C": 1.38, "Mn–C": 1.78}, "neighbours": {"Mn": "5 C at 1.78 to 2.05 Å and 1 O at 2.05 Å [MnC₅O octahedron, uneven bonds, angles 79 to 100°]", "H1, H2, H3, H4, H5, H6, H7, H8 and H9": "1 C at 1.08 to 1.09 Å", "C1, C2, C3 and C5": "1 O at 1.14 to 1.15 Å and 1 Mn at 1.78 to 1.83 Å (O–C–Mn 173 to 178°)", "C4 and C14": "3 H at 1.09 Å and 1 C at 1.48 to 1.49 Å", "C6": "2 O at 1.21 and 1.36 Å and 1 C at 1.49 Å", "C7, C9 and C11": "1 H at 1.08 Å and 2 C at 1.39 to 1.40 Å (C–C–C 119 to 120°)", "C8": "2 C at 1.38 and 1.42 Å (116° apart) and 1 Mn at 2.05 Å", "C10 and C12": "1 O at 1.25 to 1.40 Å and 2 C at 1.38 to 1.48 Å", "C13": "3 C (1 at 1.40, 1 at 1.42 and 1 at 1.45 Å)", "O1, O2, O3, O5 and O6": "1 C at 1.14 to 1.21 Å", "O4": "1 C at 1.25 Å and 1 Mn at 2.05 Å (C–O–Mn 117°)", "O7": "2 C at 1.36 and 1.40 Å (117° apart)"}, "lowest_mixture_of_other_formulas": [{"formula": "C", "share_of_atoms": 0.43}, {"formula": "H2O", "space_group": "R-3", "share_of_atoms": 0.419, "formation_energy_eV_per_atom": -1.067, "structure_is_from": "the Materials Project"}, {"formula": "MnCO3", "space_group": "R-3c", "share_of_atoms": 0.107, "formation_energy_eV_per_atom": -1.782, "structure_is_from": "the Materials Project"}, {"formula": "MnO(OH)", "space_group": "P2_1/c", "share_of_atoms": 0.043, "formation_energy_eV_per_atom": -1.754, "structure_is_from": "the Materials Project"}], "energy_above_that_mixture_meV_per_atom": 307}, "measured": ["Measured at 168 K: a = 9.306 Å, b = 9.635 Å, c = 9.954 Å, α = 68.59°, β = 67.66° and γ = 68.42° (Fester et al., Acta Crystallographica E, 2007; COD 2215899). The relaxed volume is 7.5% smaller. In the measured cell, the relaxed fractional coordinates put the farthest atom 0.32 Å from its measured place."], "notes_on_the_results": {"notes": ["DFT reaches this structure both by itself and after a learned potential has taken the relaxation's first steps. No distortion of lower symmetry was looked for, except any that an order of spins or orbitals brings, so the crystal may be unstable against one.", "Its volume ends 7% smaller than in the measured structure from which it began. The calculation leaves out thermal and zero-point expansion.", "The strongest bonds, judged by their lengths, form separate MnH₉C₁₄O₇ groups, and the shortest contact between those is H–O at 2.24 Å. Between atoms other than H it is O–O at 2.90 Å.", "No moments survive from a start with parallel spins.", "The band gap is indirect, from the zone-boundary point k = (0.5, 0, 0) to Γ. The least direct gap lies at Γ. Here k is in the reciprocal axes of the conventional cell."]}, "run_times": {"relaxation_and_ground_state": ["The learned potential PET-OMat, first guess at the structure, which DFT may not use (62 atoms): 44 s on 4 vCPUs (AMD EPYC).", "r²SCAN+rVV10 single point, 2 runs (62 atoms, spin-polarised): 29 s (12 k-points) and 36 s (18 k-points) on 16 vCPUs (Intel Xeon).", "r²SCAN+rVV10 relaxation, 5 runs (62 atoms): from 12 s (12 k-points, 2 steps) to 86 s (12 k-points, 19 steps) on 16 vCPUs (Intel Xeon), summing to 4.3 min.", "r²SCAN+rVV10 single point with band energies, 2 runs (62 atoms, 3×3×3 k-mesh): 15 s (bands at 30 k-points) and 65 s (bands at 69 k-points) on 16 vCPUs (Intel Xeon).", "Together these used 1.8 vCPU-hours."]}}